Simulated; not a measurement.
{"formula": "LaTiNbIr2", "space_group": "I-4m2", "property": "relaxed structure and formation energy", "method": {"name": "r²SCAN", "program": "dft", "known_error": "On alloys and other crystals with few anions or none in our tests, it missed measured formation enthalpies by 0.05 eV per atom and volumes by 1.5% on average. Its competing phases and elements may have used any of our builds. Put on one zero, their energies agreed within 0.13 meV per atom in nine of ten, but about one magnetic run in fifty ended in another state."}, "notes": ["The values with spin–orbit coupling rest on a further run, with no atom moved. All the others leave it out.", "The hull is built from a list of measured and predicted phases of these elements, in the same method. Most of those were relaxed by a learned potential and then loosely by DFT, which in a few left the potential's cell as it was.", "In our tests the cohesive energies of 22 transition metals missed by 0.4 eV per atom on average, and a compound carries its elements' errors in proportion.", "The states at the Fermi level are averaged over about 0.1 eV.", "Our list of phases has no other structure of this formula, so none was compared."], "structure": {"cell": {"a": 4.409, "c": 10.61}, "sites": [["La", "2a", 0, 0, 0], ["Ti", "2c", 0, 0.5, 0.25], ["Nb", "2d", 0, 0.5, 0.75], ["Ir", "4e", 0, 0, 0.3742]], "relaxed_in": "r²SCAN", "before_relaxation": {"source": "a calculated one from the Alexandria database", "space_group": "I-4m2", "cell": {"a": 4.422, "c": 10.67}, "sites": [["La", "2a", 0, 0, 0], ["Ti", "2c", 0, 0.5, 0.25], ["Nb", "2d", 0, 0.5, 0.75], ["Ir", "4e", 0, 0, 0.3748]]}}, "values": {"formation_energy_eV_per_atom": -0.777, "energy_above_hull_meV_per_atom": 0, "cohesive_energy_eV_per_atom": 6.64, "band_gap_eV": 0.0, "states_at_fermi_level_per_eV_per_atom": 0.54, "unenhanced_sommerfeld_coefficient_mJ_per_K2_per_mol_of_atoms": 1.28, "density_g_per_cm3": 10.69, "volume_Å3_per_atom": 20.63, "magnetic_order": "none", "formation_energy_with_spin_orbit_eV_per_atom": -0.78, "band_gap_with_spin_orbit_eV": 0.0, "states_at_fermi_level_with_spin_orbit_per_eV_per_atom": 0.55, "dimensions_of_bonding": 3, "is_polar": false, "nearest_neighbours_Å": {"Nb–Ir": 2.57, "Ti–Ir": 2.57, "La–Ir": 3.39}, "neighbours": {"La": "8 Ir at 3.39 Å, 4 Ti at 3.45 Å and 4 Nb at 3.45 Å", "Ti": "4 Ir at 2.57 Å, 4 Nb at 3.12 Å and 4 La at 3.45 Å [distorted cuboctahedron]", "Nb": "4 Ir at 2.57 Å, 4 Ti at 3.12 Å and 4 La at 3.45 Å [distorted cuboctahedron]", "Ir": "2 Ti at 2.57 Å, 2 Nb at 2.57 Å, 1 Ir at 2.67 Å and 4 La at 3.39 Å"}, "lowest_mixture_of_other_formulas": [{"formula": "Ti5NbIr6", "space_group": "Immm", "share_of_atoms": 0.406, "formation_energy_eV_per_atom": -0.925, "structure_is_from": "Alexandria"}, {"formula": "La5Ir3", "space_group": "P4/ncc", "share_of_atoms": 0.295, "formation_energy_eV_per_atom": -0.729, "structure_is_from": "the Materials Project"}, {"formula": "Nb3Ir", "space_group": "Pm-3n", "share_of_atoms": 0.222, "formation_energy_eV_per_atom": -0.487, "structure_is_from": "the Materials Project"}, {"formula": "LaTi2Ir2", "space_group": "I4/mmm", "share_of_atoms": 0.077, "formation_energy_eV_per_atom": -0.876, "structure_is_from": "OQMD"}], "energy_above_that_mixture_meV_per_atom": -11}, "notes_on_the_results": {"notes": ["DFT reaches this structure both by itself and after a learned potential has taken the relaxation's first steps. No distortion of lower symmetry was looked for, except any that an order of spins or orbitals brings, so the crystal may be unstable against one.", "The formation energy is relative to double hcp La, ω-Ti (lower in r²SCAN than its usual form), bcc Nb and fcc Ir.", "No lower state came from starting with parallel or opposed spins."]}, "run_times": {"relaxation_and_ground_state": ["The learned potential PET-MAD, first guess at the structure, which DFT may not use (5 atoms): 10 s on 4 vCPUs (Intel Xeon).", "r²SCAN single point, 12 runs: from 7 s (5 atoms, 400 k-points, light settings) to 43 s (10 atoms, 216 k-points, spin-polarised, light settings) on 4 vCPUs (AMD EPYC), summing to 2.9 min.", "r²SCAN single point (10 atoms, 256 k-points, spin-polarised, light settings): 25 s on 16 vCPUs (AMD EPYC).", "r²SCAN relaxation, 4 runs (5 atoms): from 7 s (147 k-points, 3 steps) to 25 s (864 k-points, 5 steps) on 4 vCPUs (AMD EPYC), summing to 55 s.", "r²SCAN single point with band energies (5 atoms, 512 k-points, bands at 199 k-points): 24 s on 4 vCPUs (AMD EPYC).", "r²SCAN single point with density of states (5 atoms, 243 k-points, 1,944-point k-mesh for the density of states): 21 s on 4 vCPUs (AMD EPYC).", "r²SCAN+SOC single point with density of states (5 atoms, 243 k-points, 1,944-point k-mesh for the density of states): 17 s on 16 vCPUs (AMD EPYC).", "Together these used 30 vCPU-minutes."]}}